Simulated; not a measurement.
{"formula": "CaTaO2N", "space_group": "Pmc2_1", "property": "surface energy and band edges", "of": {"face": "(1 1 0)", "termination": "O (out of Ca2ON), with Ta at 1.14 Å, ON at 1.85 Å, Ca2N (out of Ca2ON) at 2.18 Å and O at 2.58 Å beneath it as cut"}, "method": {"name": "r²SCAN on a slab, with HSE06 for the band edges that are marked so", "program": "dft", "known_error": "In our tests on ten faces, ionisation energies were on average 0.4 eV off in HSE06 and 0.8 in r²SCAN, and up to 1.1 and 1.7 too low (MgO), and seven faces' affinities 0.3 and 0.4 eV off on average, and up to 0.9 and 1.2; the surface energy is untested."}, "notes": ["The cut isn't flat, but goes round some atoms.", "The cut breaks 11.1 Ca–O (2.34 to 2.75 Å), 11.1 Ta–O (2.03 to 2.21 Å) and 7.4 Ca–N (2.48 to 2.59 Å) bonds per nm², besides 3.7 Ca–O (3.15 Å) contacts, for the two new faces together.", "The slab is bare and stoichiometric. A learned potential (PET-OMat) chose its cut and starting positions, from which r²SCAN relaxed it, with its middle held. A reconstruction may have been missed.", "The values leave out spin–orbit coupling.", "The remaining notes are on the crystal's structure and ground state.", "The gap in r²SCAN is typically 20 to 30% too narrow, by our tests."], "caution": "Some of these results are doubtful; see the notes after them.", "structure": {"cell": {"a": 7.788, "b": 5.559, "c": 5.667}, "sites": [["Ca", "2a", 0, 0.2352, 0], ["Ca", "2b", 0.5, 0.2565, 0.0825], ["Ta", "4c", 0.2543, 0.2645, 0.5469], ["O", "2a", 0, 0.329, 0.5475], ["O", "2b", 0.5, 0.1531, 0.5026], ["O", "4c", 0.2034, 0.0378, 0.2348], ["N", "4c", 0.2953, 0.4643, 0.8154]], "relaxed_in": "r²SCAN", "starting_structure": "a calculated one from the Materials Project", "slab": {"atoms": 100, "thickness_A": 22.6, "surface_cell": {"a": 5.67, "b": 9.57, "gamma": 90.0}}}, "values": {"surface_energy_J_per_m2": 1.67, "ionisation_energy_eV": 3.88, "electron_affinity_eV": 1.87, "ionisation_energy_hse06_eV": 4.33, "electron_affinity_hse06_eV": 1.65, "gap_at_face_eV": 2.01, "tensile_surface_stress_averaged_over_directions_N_per_m": -0.4, "outer_atoms_move_out_from_slab_middle_A": {"O": 0.27}}, "ground_state": {"method": "r²SCAN", "program": "dft", "energy_above_hull_meV_per_atom": 1, "magnetic_order": "none"}, "notes_on_the_results": {"notes": ["Relaxing moves Ca atoms by up to 2.6 Å, so the values are of a face that has rearranged, and may no longer end as it was cut.", "Another cut of this face gives 1.66 J/m².", "The remaining notes are on the crystal's structure and ground state.", "Learned potentials relaxed some other structures of this formula and put them higher, and DFT didn't calculate them, so one may still be lower."]}, "run_times": {"this_property": ["The learned potential PET-OMat, first guess at the structure, which DFT may not use (20 atoms): 19 s on 4 vCPUs (AMD EPYC).", "The learned potential PET-OMat, screening and relaxations of candidate slabs, 4 runs (at most 128 atoms): from 1.9 min (1 face) to 16 min (12 faces) on 16 vCPUs (AMD EPYC), summing to 26 min.", "r²SCAN relaxation in a fixed cell (40 atoms, 9 k-points, cell with vacuum, 6 steps): 50 s on 4 vCPUs (AMD EPYC 9R45).", "r²SCAN single point, 2 runs: 18 s (20 atoms, 60 k-points) and 41 s (40 atoms, 12 k-points, cell with vacuum) on 4 vCPUs (Intel Xeon 6975P-C).", "r²SCAN relaxation in a fixed cell, 11 runs (cell with vacuum): from 31 s (40 atoms, 9 k-points, 7 steps) to 2.0 min (100 atoms, 6 k-points, 9 steps) on 16 vCPUs (Intel Xeon), summing to 10 min.", "r²SCAN single point, 16 runs (cell with vacuum): from 24 s (60 atoms, 6 k-points) to 1.9 min (100 atoms, 12 k-points) on 16 vCPUs (Intel Xeon), summing to 13 min.", "r²SCAN single point, 7 runs: from 27 s (20 atoms, 63 k-points) to 58 s (40 atoms, 9 k-points, cell with vacuum) on 4 vCPUs (Intel Xeon), summing to 4.8 min.", "r²SCAN single point with band energies, 6 runs (cell with vacuum): from 68 s (60 atoms, 12 k-points, bands at 22 k-points) to 5.0 min (100 atoms, 12 k-points, bands at 18 k-points) on 16 vCPUs (Intel Xeon), summing to 16 min.", "r²SCAN single point with band energies, 2 runs (20 atoms, bands at 1 k-point): 14 s (32 k-points) and 15 s (36 k-points) on 4 vCPUs (Intel Xeon).", "HSE06 single point with band energies (20 atoms, 32 k-points, bands at 1 k-point): 30 s on 16 vCPUs (AMD EPYC).", "HSE06 single point, 6 runs (cell with vacuum): from 64 s (40 atoms, 9 k-points) to 3.6 min (60 atoms, 6 k-points) on 16 vCPUs (Intel Xeon), summing to 11 min.", "Together these used 21 vCPU-hours.", "These runs were for 7 cuts of its faces together."]}}